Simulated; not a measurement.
{"formula": "FeAsTe", "space_group": "P2_1", "property": "refractive index and optical absorption", "method": {"name": "r²SCAN by independent particles, moved to HSE06's gap, without excitons, local fields, phonons or spin–orbit coupling", "program": "dft", "known_error": "In our tests on 54 crystals with direct gaps over 1.2 eV, it missed the refractive index measured below the gap by 3% on average, while Abbe numbers were about a quarter too high, and absorption near the edge was often only half the measured."}, "notes": ["If p, d or f levels of Te form a band edge, spin–orbit coupling mixes them, which can brighten a weak or forbidden transition, though not one that parity forbids.", "The onsets share the error of HSE06's gap. In our tests on eight compounds of Cr, Fe, Co or Ni without moments, HSE06's gap was always wider than the measured one, by 0.5 to 2.3 eV, about as much as it lay above plain r²SCAN's.", "Coordinates of k are in the reciprocal axes of the conventional cell."], "caution": "Some of these results are doubtful; see the notes after them.", "structure": {"cell": {"a": 6.184, "b": 6.108, "c": 6.241, "beta": 113.7}, "sites": [["Fe", "2a", 0.2188, 0, 0.4703], ["Fe", "2a", 0.2324, 0.5022, 0.953], ["As", "2a", 0.1463, 0.6516, 0.5842], ["As", "2a", 0.3545, 0.1451, 0.871], ["Te", "2a", 0.1577, 0.871, 0.0768], ["Te", "2a", 0.3511, 0.3747, 0.3798]], "relaxed_in": "r²SCAN", "starting_structure": "a calculated one from the Alexandria database"}, "values": {"refractive_index_at_long_wavelengths": 4.35, "electronic_permittivity": 18.9, "refractive_index_at_589_nm": 5.02, "refractive_index_at_589_nm_by_polarisation": {"along b": 4.83, "nearly perpendicular to the ab plane": 5.07, "at 4° from a": 5.16}, "birefringence_at_long_wavelengths": 0.125, "birefringence_at_589_nm": 0.334, "abbe_number": null, "onset_of_direct_absorption_at_1_per_μm_eV": 1.46, "onset_above_band_gap_eV": 0.39, "onset_of_direct_absorption_at_10_per_μm_eV": 1.74, "direct_absorption_at_589_nm_per_μm": 24, "efficiency_of_an_ideal_solar_cell_0.5_μm_thick_by_direct_absorption_percent": 21.8}, "ground_state": {"method": "r²SCAN", "program": "dft", "energy_above_hull_meV_per_atom": 78, "magnetic_order": "none"}, "notes_on_the_results": {"notes": ["Every transition is moved up by 0.64 eV, which makes the least direct gap 1.39 eV, as in HSE06. The band gap in HSE06 is 1.07 eV, and without phonons nothing is absorbed between the two.", "The transition across r²SCAN's least direct gap, at the zone-boundary point k = (0.5, 0, 0), is forbidden or nearly so: its Kane energy 2|p|²/m is under 0.01 eV. The first transition at that point whose mean Kane energy is 1 eV or more lies 1.69 eV higher.", "The polarisations' onsets lie close together: their spread, from where one reaches 1 per μm to where all do, is 0.03 eV.", "Up to 8 eV, the mean ε₂, smoothed by 0.1 eV, has a peak of 28 at 3.7 eV.", "Light of 589 nm lies above the direct gap, so the index there is the real part of a complex one, which we haven't tested and which can change fast with the wavelength. The mean index rises by 0.0781 from 656 to 486 nm, for an Abbe number of 51.5, which doesn't count, since the crystal absorbs at or near those wavelengths.", "Sunlight (AM1.5G) offers 45.0 mA/cm² above the band gap of 1.07 eV, of which a film 500 nm thick on a mirror, with no reflection at its front, absorbs 31.0 by direct transitions. With only the radiative loss of a perfect absorber with that gap, a film's efficiency would be 21.8%. With so indirect a gap a real film also absorbs with a phonon's help, as silicon does, and could be far more efficient.", "Spin–orbit coupling, which is left out, narrows the band gap by 0.09 eV, but hardly changes the least direct one.", "If this gap lies between the filled and the empty d levels of Fe, HSE06 may overstate it, since in pyrite it sets such levels over 1 eV farther apart than GW does (Zhang and Jiang, 2021, Front. Chem. 9, 747972). The onsets would then be too high, and the index too low.", "The remaining notes are on the crystal's structure and ground state.", "The crystal lies 78 meV per atom above another structure of this formula, one from the Materials Project in space group P2_1/c.", "Without spin–orbit coupling, a narrow gap in r²SCAN of a compound of Sb, Te, Hg or Tl can be too wide as well as too narrow."]}, "run_times": {"this_property": ["HSE06 single point with band energies (12 atoms, 72 k-points, bands at 7 k-points): 69 s on 16 vCPUs (AMD EPYC).", "HSE06 single point (12 atoms, 72 k-points): 42 s on 16 vCPUs (AMD EPYC).", "r²SCAN single point with independent-particle optics (12 atoms, 144 k-points, 158 bands, k·p interpolation between the k-points): 2.2 min on 4 vCPUs (AMD EPYC).", "r²SCAN single point with independent-particle optics (12 atoms, 144 k-points, 1 k-point for the optics, 37 empty bands): 81 s on 4 vCPUs (AMD EPYC).", "Together these used 44 vCPU-minutes."]}}